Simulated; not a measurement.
{"property": "XPS core-level shifts at a defect", "host": "SiGe, ordered as zinc blende (the real alloy is random)", "formula": "SiGe", "space_group": "F-43m", "defect": "B on a site of Ge next to an interstitial O", "symbol": "B_Ge–O_i(-1)", "charge": -1, "series": ["Core-level shifts of B in SiGe, ordered as zinc blende (the real alloy is random)", "Core-level shifts of O in SiGe, ordered as zinc blende (the real alloy is random)", "Core-level shifts of the host's atoms around a guest on a site of Ge next to an interstitial O in SiGe, ordered as zinc blende (the real alloy is random)"], "method": "Every value is calculated by DFT, and not measured, in the plane-wave PAW program VASP 6.6.1. The cell has 216 sites, on a lattice from r²SCAN in our DFT code, with one mean-value k-point, a cutoff of 410 eV, a finer grid for the density than usual and the PAW files B_GW, Ge_GW, O and Si_GW. The start is the lowest state of this charge in an earlier search of many sites, shapes and spins, in r²SCAN and HSE06. Its relaxation is in the meta-GGA r²SCAN, as a closed shell. That state's bonds, charges and core levels are used to choose at most three atoms, within 5.5 Å of the defect. On that structure, r²SCAN, the screened hybrid HSE06 and the GGA PBEsol give each one's binding energy as the difference of two total energies (ΔSCF), without and with a whole core hole. Its electron leaves the cell, the valence electrons relax, and the atoms and the other core electrons are held. The hole has no spin, and there is no spin–orbit coupling. Such an energy holds a constant of the PAW file, so only its shift is given, from a reference in the same supercell. Our own code aligns each cell with the perfect one by its far atoms' core levels, and takes out the potential of a charged defect's images, as Kumagai and Oba's point charges (Phys. Rev. B 89, 195205) in the crystal's calculated static permittivity. Bader charges are from critic2, with the smooth valence density summed in the whole density's basins, so they can differ from all-electron ones. The warm-ups start from neutral atoms' density, which in a charged cell draws a harmless warning from VASP's mixer (BRMIX).", "definitions": "A positive shift is to a higher binding energy. It's that between two peaks of one sample, with one Fermi level, in the limit of few defects. A defect that moves the Fermi level also moves all the peaks together, which isn't counted. A charged defect's own potential is counted, with no screening by free carriers or by a nearby defect of the other sign. The initial-state part is from the Kohn–Sham core level in the ground state, and the screening part is the rest, which is negative where the electrons screen the hole better than at the reference. The final state is the one that an SCF with a closed shell reached, and there are no satellites, widths or intensities. Few atoms lie beside a dilute defect, so a shift doesn't show that its peak could be seen. A small v is a vacancy.", "lab_check": "This method missed its lab check, whose mark was a mean miss of 25%. On 36 shifts of a host's atom with one or two known bonds changed, r²SCAN's mean miss was 0.63 eV, or 56% of the measured shifts' mean size (59% in HSE06 and 52% in PBEsol). Of the 34 that were measured at 0.3 eV or more, it gave 33 the right sign and 1 almost no shift, but it gave the smaller shift of Si–H in silicon the wrong sign. All are lines of O, C, Si, Ge or As, so no metal's line was checked, and none was measured at a lone defect in a bulk crystal. They are of the same bond at a surface, at an interface or in a film, where its strain, screening and charge differ. Our shift was too large in 13 of the 14 where our defect was charged (mostly O–H), and too small in 15 of the 22 where it was neutral. On 6 shifts between two forms of a guest, mostly in heavily doped or implanted samples, r²SCAN's mean miss was 2.55 eV (89%), with every sign right. Most of that miss is from two shifts in SiO₂ between forms of opposite charge, which it made about 2.5 times too large.", "known_error": "In our tests in r²SCAN, a cell about twice as large moved 35 shifts at 16 charged defects by a mean 0.02 eV (1.5% of their mean size) and at most 0.08, and 12 shifts at 6 neutral ones by a mean 0.04 eV (6%) and at most 0.15, at a deep defect in silicon. A cutoff of 600 eV with harder PAW files for the light elements moved 20 shifts by a mean 0.01 eV (0.7%). Like atoms' core levels in the perfect cells differ by up to 0.04 eV, and mostly by under 0.01, so a shift of under 0.1 eV means little. Searching 61 defects again, with three times the random moves, found a lower state at 7 of their 183 stable charges (4%).", "notes": ["With one k-point, atoms that should be alike beside a deep defect in silicon can differ in their places and shifts, and the most shifted of them is the one given. This host's narrow gap probably gives it the same error.", "In our test on one pair of gas molecules, the frozen core of this PAW file for B made the B 1s shift 7% larger than all-electron ΔSCF's in PySCF.", "In our tests on a few gas molecules, the frozen core of this PAW file for Si made Si 2p shifts about 10% larger than all-electron ΔSCF's in PySCF with bonds to F or Cl, and about 20% with bonds to O."], "lines": [{"line": "B 1s", "atom": "B1", "which": "the defect's own B", "neighbours_in_r²SCAN": "1 O at 1.41 Å and 3 Si at 2.09 Å", "against": "the line of B_Ge(-1) in the same crystal", "shift_eV": {"r²SCAN": 0.81, "HSE06": 0.76, "PBEsol": 0.74}, "agreement_between_methods": "The three methods agree on the sign. They span 0.07 eV, or 9% of their mean size.", "parts_in_r²SCAN_eV": {"initial_state": 0.4, "screening": 0.41}, "alignment_and_images_included_in_r²SCAN_eV": 0.02, "reference_sites_in_r²SCAN": [{"neighbours": "4 Si at 2.08 to 2.09 Å"}]}, {"line": "O 1s", "atom": "O2", "which": "the defect's own O", "neighbours_in_r²SCAN": "1 B at 1.41 Å and 1 Si at 1.59 Å", "against": "the line of O_i(0) in the same crystal", "shift_eV": {"r²SCAN": 0.21, "HSE06": 0.17, "PBEsol": 0.25}, "agreement_between_methods": "The three methods agree on the sign. They span 0.08 eV, or 38% of their mean size.", "parts_in_r²SCAN_eV": {"initial_state": -0.01, "screening": 0.22}, "alignment_and_images_included_in_r²SCAN_eV": -0.21, "reference_sites_in_r²SCAN": [{"neighbours": "1 Si at 1.61 Å and 1 Ge at 1.80 Å"}]}, {"line": "Si 2p", "atom": "Si6", "which": "the Si whose bonds the defect changes most, or one of several such, which is on or near a site of its own, 2.1 Å from the nearest part of the defect", "neighbours_in_r²SCAN": "1 B at 2.09 Å and 3 Ge at 2.39 to 2.44 Å", "against": "the line of Si in the perfect crystal", "shift_eV": {"r²SCAN": -0.55, "HSE06": -0.55, "PBEsol": -0.5}, "agreement_between_methods": "The three methods agree on the sign. They span 0.05 eV, or 9% of their mean size.", "parts_in_r²SCAN_eV": {"initial_state": -0.6, "screening": 0.05}, "alignment_and_images_included_in_r²SCAN_eV": -0.19, "reference_sites_in_r²SCAN": [{"neighbours": "4 Ge at 2.40 Å", "Bader_charge_e": 0.35}]}], "structure_in_r²SCAN": {"shape": "One B lies 0.30 Å from a 4-fold site of Ge, with 1 O at 1.41 Å and 3 Si at 2.09 Å. One O lies between the sites, with 1 B at 1.41 Å and 1 Si at 1.59 Å. Those two atoms are 1.41 Å apart.", "largest_force_eV_per_Å": 0.02, "triplet_above_the_closed_shell_at_this_structure_and_k_point_eV": 1.13, "nearest_and_most_shifted_atoms": {"columns": "atom, x, y and z (Å from the defect's middle), and initial-state shift (eV; B 1s, Ge 2p, O 1s and Si 2p) from its own site in the perfect crystal, or for one of the defect's own atoms from its reference. The initial-state shifts of Ge are rough here, with the d shell frozen, which has moved them by up to 0.6 eV, or more than their size", "rows": ["B1 -0.419 -0.378 -0.419 +0.40", "O2 0.420 0.378 0.420 -0.01", "Si3 1.309 1.353 1.309 -0.05", "Si4 -1.588 -1.527 0.881 -0.60", "Si5 0.881 -1.527 -1.588 -0.60", "Si6 -1.569 0.943 -1.569 -0.60", "Ge7 2.610 -0.153 2.610 -0.44", "Ge8 -0.214 2.653 2.595 -0.42", "Ge9 2.595 2.653 -0.214 -0.42", "Ge10 -3.040 -0.226 -3.040 -0.37", "Ge11 -3.053 -3.000 -0.282 -0.39", "Ge12 -0.282 -3.000 -3.053 -0.39", "Ge13 -0.278 -2.889 2.429 -0.23", "Ge14 2.430 -2.889 -0.278 -0.23", "Ge15 -2.948 -0.222 2.431 -0.22", "Ge16 2.431 -0.222 -2.948 -0.22"]}, "references": {"B_Ge(-1)": "One B lies on a 4-fold site of Ge, with 4 Si at 2.08 to 2.09 Å.", "O_i(0)": "One O lies between the sites, with 1 Si at 1.61 Å and 1 Ge at 1.80 Å. Of the host's other atoms, these have drawn apart: Ge–Si from 2.40 to 3.29 Å."}, "primitive_cell_Å": ["2.7734 -2.7734 0.0000", "-2.7734 0.0000 -2.7734", "2.7734 2.7734 0.0000"], "supercell_matrix": [[3, 6, 3], [3, 0, 3], [3, 0, -3]], "nearest_image_Å": 16.6}, "run_times": ["r²SCAN relaxation in VASP, with core levels and a triplet's single point, 3 runs (216 to 217 atoms): 1,499 to 3,457 s each on 16 vCPUs (AMD EPYC).", "r²SCAN relaxation of the perfect cell in VASP, with core levels (216 atoms): 697 s on 16 vCPUs (AMD EPYC).", "r²SCAN single point in VASP, and its Bader charges in critic2, 4 runs (216 to 217 atoms): 841 to 1,548 s each on 16 vCPUs (AMD EPYC, Intel Xeon).", "r²SCAN single points without a core hole and with each, in VASP, from a semilocal warm-up, 5 runs (216 to 217 atoms): 925 to 4,634 s each on 16 vCPUs (AMD EPYC, Intel Xeon).", "HSE06 single point without a core hole, in VASP, from a semilocal warm-up, 5 runs (216 to 217 atoms): 1,631 to 1,933 s each on 16 vCPUs (AMD EPYC, Intel Xeon).", "HSE06 single point with a core hole, in VASP, from a semilocal warm-up, 7 runs (216 to 217 atoms): 1,278 to 2,301 s each on 16 vCPUs (AMD EPYC).", "PBEsol single points without a core hole and with each, in VASP, from a semilocal warm-up, 5 runs (216 to 217 atoms): 280 to 1,247 s each on 16 vCPUs (AMD EPYC, Intel Xeon).", "PBEsol single point without a core hole, in VASP, from a semilocal warm-up (216 atoms): 227 s on 16 vCPUs (Intel Xeon)."]}